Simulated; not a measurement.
{"step": "CCHC* → CHC* + C*", "face": "C54-TiSi₂(131)", "about": "Part of a network of reactions for the thermal atomic layer deposition of TiSi2 on itself. The slab was cut from the crystal at rev-vdW-DF2's lattice (a = 4.805, b = 8.267, c = 8.541 Å), and is 7.5 Å thick, with its lowest 50% of atoms held and Si and Ti outermost. In rev-vdW-DF2 its surface energy is 10% above that of the lowest face that was tried, (111), at chemical potentials midway between those of the film's equilibria with its two neighbouring solids. In rev-vdW-DF2's tests of this slab with Cl, CO and an adatom, a finer k-mesh than the energies' moved an energy of adsorption by up to 0.01 eV (0.8%), a wider cell (where the site was the same) by 0.008 eV (0.5%), and more held layers by 0.01 eV (0.7%), where the percentages are of those energies' mean size. By rev-vdW-DF2's static energies this ending would take up more Si even at the film's Si-poor limit, so a lone fragment here binds to a face that would probably be partly covered. The film is taken to be this form of the crystal, though it may grow in another, or be amorphous.", "method": "Plane-wave PAW DFT in our DFT code. rev-vdW-DF2 made the structures and vibrations, from starts that learned potentials proposed, and r²SCAN+rVV10, optB88-vdW and RPBE are single points on those structures. optB88-vdW is close kin to rev-vdW-DF2, so their agreement shows little, and RPBE has no dispersion, so it binds large fragments too weakly. A star marks what is adsorbed. Each fragment is alone in its cell on a clean face, where a film that grows is crowded and rough. Energies are electronic, with no zero-point energy unless they say so. The slab is Ti24Si48, with its lowest 36 atoms held, in a cell of 1.11 nm² by 22.5 Å, with a dipole correction. Its k-mesh is 2×2 shifted for structures and 3×3 shifted for energies, which are extrapolated from a Gaussian smearing of 0.2 eV. Each energy had a search for lower electronic states. rev-vdW-DF2's also tested for a magnet, and the other methods have spin only where it found one. Wavenumbers are with the slab held still, so by the reduced mass the stretch of a bond to one of its atoms is too low, by up to about half where that atom is much the lighter. Reactants and products are each at their lowest found, and apart, from runs that aren't among those timed here. Atoms count as bonded within 1.22 times the sum of their covalent radii plus 0.1 Å, and hollows of different stacking aren't told apart.", "search": "The learned potential PET-MAD began 18 scans and 40 guesses with the bonds half made, and refined the lowest, which it also tried at 24 other places. Another learned potential climbed from 32 copies of the lowest tops. DFT tried 3 of the lowest paths, and a lower one may exist. Moves between sites and conformers are taken to be faster than the step. One calculator jumped between all these structures, which is the likely cause of any warning on its trajectory's energy.", "known_errors": ["Against 15 barriers of small molecules on Ru, Rh, Ir and NiAl, derived from measurements (three are those of functionals that match molecular beams, one of them RPBE), the mean absolute error was 0.41 eV (46% of the mean size) in rev-vdW-DF2, 0.50 (55%) in r²SCAN+rVV10, 0.35 (39%) in optB88-vdW and 0.16 (18%) in RPBE. On average rev-vdW-DF2 put the 7 from the gas 0.56 eV (77%) too low, the 5 splittings on the surface 0.29 eV (31%) too low and the 3 recombinations 0.28 eV (22%) too high. In rev-vdW-DF2, 29 differences between them of over 0.2 eV (0.87 on average) were 58% off, and 86% had the right sign. So rev-vdW-DF2 missed our pass mark (0.2 eV and 25%, with differences under 50% off and 85% right in sign). RPBE met it. Trends between faces are barely tested. No measured case had a halogen, a precursor or a large ligand, or was on Mo or a silicide.", "A random 162 steps were searched again on PET-MAD alone, about three times as hard and from another seed. In rev-vdW-DF2 its top was over 0.1 eV lower (about 14% of a typical barrier) in 24, and that much higher in 11. Only 10 of the lower ones were converged saddles that lead to the products, and those were at most 0.5 eV lower.", "As a test of the program alone, VASP made r²SCAN+rVV10 single points on the same structures for 1099 steps of smaller fragments without spin. Its barriers differed from our DFT code's by a mean 0.004 eV (0.6% of their mean size), and by at most 0.03."], "outcome": "The top is a saddle that was converged on DFT's forces, with a negative curvature along its mode. DFT relaxations from its two sides gave the structures before and after it. Those could stop at 0.05 eV/Å, so either may be a shelf and no true minimum.", "top_above_the_reactants_eV": {"rev-vdW-DF2": 1.49, "r²SCAN+rVV10": 1.52, "optB88-vdW": 1.47, "RPBE": 1.59, "range": "0.12 eV, 8% of their mean size (0.05 eV without RPBE)"}, "reaction_energy_eV": {"rev-vdW-DF2": 0.67, "r²SCAN+rVV10": 0.6, "optB88-vdW": 0.59, "RPBE": 0.82, "range": "0.23 eV, 34% of their mean size (0.08 eV without RPBE)", "signs": "agree"}, "rates": {"about": "By transition-state theory, at kT/h over the highest in free energy of the top and the two sides, with no tunnelling, diffusion or count of equivalent paths. Where two fragments meet, a constant is per site, and is to be multiplied by both coverages. The adsorbate's atoms vibrate harmonically on a rigid slab, with imaginary modes and those under 50 cm⁻¹ raised to that, which understates the entropy of what is loosely bound.", "°C": [200, 300, 400], "forward": {"rev-vdW-DF2_zero_point_change_to_the_top_eV": -0.09, "rev-vdW-DF2_prefactor_over_the_top_at_300_°C_per_s": "1.7e+13", "log10_rate_constant_per_s": {"rev-vdW-DF2": [-1.9, 0.9, 2.8], "r²SCAN+rVV10": [-2.1, 0.6, 2.6], "optB88-vdW": [-1.6, 1.1, 2.9], "RPBE": [-2.9, 0.0, 2.1], "range": [1.3, 1.1, 0.8], "range_without_RPBE": [0.5, 0.5, 0.3]}}, "backward": {"rev-vdW-DF2_zero_point_change_to_the_top_eV": 0.02, "rev-vdW-DF2_prefactor_over_the_top_at_300_°C_per_s": "4.3e+12", "log10_rate_constant_per_s": {"rev-vdW-DF2": [3.7, 5.3, 6.4], "r²SCAN+rVV10": [2.6, 4.4, 5.6], "optB88-vdW": [3.1, 4.8, 6.0], "RPBE": [4.3, 5.7, 6.8], "range": [1.7, 1.3, 1.2], "range_without_RPBE": [1.1, 0.9, 0.8]}}}, "in_rev-vdW-DF2": {"apart": {"CCHC*": "C to 2 Si and 1 Ti; C to 1 Ti; C to 1 Si and 2 Ti", "C*": "C to 2 Si and 2 Ti", "CHC*": "C to 2 Si and 1 Ti; C to 1 Si and 1 Ti"}, "along_the_path": {"before": {"eV_against_the_top_on_the_structures_mesh": -0.96, "parting_C1–C2_Å": 1.47, "bonded": "C to 2 Si and 2 Ti; C to 1 Ti; C to 1 Si and 2 Ti"}, "top": {"eV_against_the_top_on_the_structures_mesh": 0.0, "parting_C1–C2_Å": 2.12, "bonded": "C to 2 Si and 2 Ti; C to 2 Ti; C to 1 Si and 2 Ti"}, "after": {"eV_against_the_top_on_the_structures_mesh": -0.11, "parting_C1–C2_Å": 2.69, "bonded": "C to 2 Si and 2 Ti; C to 2 Ti; C to 1 Si and 2 Ti"}}, "at_the_top": {"bonds_to_the_slab_Å": {"C1–Si(s)": [1.83, 1.84], "C1–Ti(s)": [2.18, 2.19], "C2–Ti(s)": [2.17, 2.44], "C4–Si(s)": [1.77], "C4–Ti(s)": [2.16, 2.22]}, "own_bonds_Å": {"C2–H3": 1.09, "C2–C4": 1.36}, "bader_charge_e": -3.59, "bader_charges_e": {"C1": -2.02, "C2": -0.32, "H3": 0.1, "C4": -1.35}, "work_function_eV": {"clean": 4.38, "with_it": 4.4}, "d_band_centre_of_the_bonded_atoms_when_clean_eV": 1.04, "largest_move_of_a_slab_atom_Å": 0.58, "wavenumbers_cm-1": "296i 273 325 372 417 439 526 717 780 907 1385 3087", "structure_Å": "C1 0.00 0.00 0.39; C2 1.19 1.45 1.37; H3 0.74 1.21 2.33; C4 2.50 1.55 1.02; Si(s) -0.34 1.35 -0.79; Ti(s) 2.01 0.06 -0.46; Ti(s) -2.14 -0.24 -0.04; Si(s) 0.31 -1.82 0.34; Ti(s) 1.32 3.08 -0.06; Si(s) 3.91 1.95 0.02"}}, "notes_on_the_results": {"doubts": ["C* moves an atom of the slab by 0.88 Å, so it doesn't simply lie on the face as that was cut."]}, "run_times": ["a search for a fragment's poses with the learned potential PET-MAD (76 atoms): 325 s on 16 vCPUs (AMD EPYC).", "a search for a step's saddles with the learned potential PET-MAD (76 atoms): 453 s on 16 vCPUs (AMD EPYC).", "rev-vdW-DF2 search for a saddle and its ends in our DFT code, with the learned potential PET-MAD choosing the steps, 2 runs (76 atoms): 337 to 479 s each on 16 vCPUs (AMD EPYC).", "rev-vdW-DF2 relaxation of a slab in our DFT code (72 atoms): 31 s on 16 vCPUs (AMD EPYC).", "rev-vdW-DF2 single point on a slab in our DFT code, with a search for lower electronic states, 3 runs (72 to 76 atoms): 17 to 785 s each on 16 vCPUs (AMD EPYC, Intel Xeon).", "r²SCAN+rVV10 single point on a slab in our DFT code, with a search for lower electronic states, 2 runs (72 to 76 atoms): 97 to 100 s each on 16 vCPUs (AMD EPYC).", "optB88-vdW single point on a slab in our DFT code, with a search for lower electronic states, 2 runs (72 to 76 atoms): 33 to 41 s each on 16 vCPUs (AMD EPYC).", "RPBE single point on a slab in our DFT code, with a search for lower electronic states, 2 runs (72 to 76 atoms): 38 to 45 s each on 16 vCPUs (AMD EPYC, Intel Xeon).", "searches for saddles and their ends with a learned potential, and not DFT (76 atoms): 19 s on one shared H100.", "rev-vdW-DF2 force constants of an adsorbate by finite differences in our DFT code (76 atoms): 231 s on 16 vCPUs (AMD EPYC)."]}